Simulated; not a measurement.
{"formula": "NaSn(HPO4)F", "space_group": "Pnma", "property": "orbital make-up of the electronic states", "method": {"name": "r²SCAN+rVV10, with Löwdin's projections of the states", "program": "our DFT code", "known_error": "In our tests on 61 crystals, our DFT code and VASP agreed within 0.05 eV on a centre and 1 point on a share nine times in ten, but another choice of orbitals often changes a share by 10 to 60% of itself, and typically moves a centre by 0.1 eV, or by 0.3 for an early metal's d and 0.7 for a metal's p."}, "notes": ["Our DFT code projects the states on free atoms' orbitals, made orthogonal by Löwdin's method, and our own script averages over energy, so counts and shares are approximate.", "A shell's centre is the mean energy of the middle 80% of its filled states, over all its element's atoms, and its marks are the means around their 10% and 90% points. Its count includes its share of the bonds, so a formally empty shell has one too.", "Energies are from the valence-band top, and states are counted down to −12 eV, or −17 for Sn 5s. A shell may have gaps between its marks, so its centre is a mean and needn't be a level. Weight in a distant band can pull a mark far out, and the centre too.", "The shares of the highest filled and the lowest empty state are means over any states that are degenerate with them. Those within 0.3 eV can differ, since a flatter band nearby can outweigh that state.", "The rest of the states lies in shells that aren't named, such as most elements' outer s, or in no orbital, as between the atoms. Most metals' empty p shells aren't projected on, so their neighbours' counts and shares take in part of that weight.", "These states are calculated without spin–orbit coupling, which would split Sn 5p.", "The remaining notes are on the crystal's structure and ground state.", "The gap in r²SCAN+rVV10 is typically 20 to 30% too narrow, by our tests."], "caution": "Some of these results are doubtful; see the notes after them.", "structure": {"cell": {"a": 4.74, "b": 5.187, "c": 18.553}, "sites": [["Na", "4c", 0.2252, 0.25, 0.008], ["Sn", "4c", 0.286, 0.25, 0.6411], ["H", "4c", 0.1822, 0.25, 0.2557], ["P", "4c", 0.263, 0.25, 0.3714], ["O", "4c", 0.3493, 0.25, 0.2872], ["O", "4c", 0.4461, 0.25, 0.1232], ["O", "8d", 0.0997, 0.5091, 0.9039], ["F", "4c", 0.1645, 0.25, 0.5358]], "relaxed_in": "r²SCAN+rVV10", "starting_structure": "a measured one from the Crystallography Open Database"}, "values": {"filled_shells": {"Sn 5s": {"electrons_per_atom": 1.6, "centre_eV": -3.51, "lower_mark_eV": -8.2, "upper_mark_eV": -0.5}, "Sn 5p": {"electrons_per_atom": 1.1, "centre_eV": -3.21, "lower_mark_eV": -6.8, "upper_mark_eV": -0.6}, "H 1s": {"electrons_per_atom": 0.3, "centre_eV": -8.93, "lower_mark_eV": -10.0, "upper_mark_eV": -5.5}, "P 3p": {"electrons_per_atom": 1.1, "centre_eV": -6.19, "lower_mark_eV": -8.9, "upper_mark_eV": -3.6}, "O 2p": {"electrons_per_atom": 5.0, "centre_eV": -4.01, "lower_mark_eV": -8.1, "upper_mark_eV": -1.7}, "F 2p": {"electrons_per_atom": 5.7, "centre_eV": -3.93, "lower_mark_eV": -5.5, "upper_mark_eV": -2.9}}, "shares_within_0.3_eV_of_the_valence_band_top_percent": {"Sn 5s": 39, "O 2p": 39, "Sn 5p": 15, "F 2p": 4, "the rest": 3}, "shares_within_0.3_eV_of_the_conduction_band_bottom_percent": {"Sn 5p": 74, "O 2p": 6, "F 2p": 3, "Sn 5s": 2, "H 1s": 1, "the rest": 14}, "shares_of_the_highest_filled_state_percent": {"O 2p": 41, "Sn 5s": 38, "Sn 5p": 15, "F 2p": 3, "the rest": 3}, "shares_of_the_lowest_empty_state_percent": {"Sn 5p": 75, "O 2p": 6, "F 2p": 2, "Sn 5s": 2, "H 1s": 1, "the rest": 14}}, "ground_state": {"method": "r²SCAN+rVV10", "program": "our DFT code", "energy_above_hull_meV_per_atom": 0, "magnetic_order": "none"}, "notes_on_the_results": {"notes": ["What a shell has below the lowest energy that is counted, as in the 2s bands of N, O and F, is left out, so its count can be short. That limit may run through a band here, so the marks and centres of H 1s may depend on it."]}, "run_times": {"this_property": ["Our DFT code, r²SCAN+rVV10 single point with density of states (36 atoms, 90 k-points, 396-point k-mesh for the density of states): 65 s on 16 vCPUs (AMD EPYC)."]}}